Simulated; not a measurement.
{"formula": "Ti3NbN4", "space_group": "Pm-3m", "property": "pair of antisites", "of": {"defect": "Nb and Ti on each other's sites", "charge": 0}, "method": {"name": "r²SCAN supercell, relaxed in a fixed cell", "program": "dft", "known_error": "It wasn't checked against measurement; in seven tests a larger cell changed it by up to 0.34 eV, and may change it by more where the two atoms aren't neighbours or leave their sites."}, "notes": ["Two nearby atoms of unlike elements, from among Nb and Ti, were exchanged in a supercell of 72 atoms that repeats every 9.6 Å, and all atoms were relaxed in the fixed cell."], "values": {"energy_to_exchange_two_nearby_atoms_eV": -0.13}, "structure": {"cell": {"a": 4.285}, "sites": [["Ti", "3c", 0, 0.5, 0.5], ["Nb", "1a", 0, 0, 0], ["N", "1b", 0.5, 0.5, 0.5], ["N", "3d", 0.5, 0, 0]], "relaxed_in": "r²SCAN", "starting_structure": "an ordered model of a disordered alloy, made by putting other elements into a structure from the Materials Project or the Crystallography Open Database and relaxing it with the learned potential PET-OMat"}, "ground_state": {"method": "r²SCAN", "program": "dft", "energy_above_hull_meV_per_atom": 61, "magnetic_order": "none"}, "notes_on_the_results": {"notes": ["The pair is Nb–Ti (3.03 Å), whose exchange takes −0.13 eV. Since that is below zero, the crystal is lower with some atoms exchanged than in this order.", "The mean distance to the atoms that were nearest to each site goes from 2.14 to 2.10 Å with Ti on Nb's site (6 N) and from 2.14 to 2.19 Å with Nb on Ti's site (6 N).", "A learned potential (PET-OMat) gave DFT its first guess, and found no other low minimum by pushing the atoms around this pair, leaving aside any in which it goes back."]}, "run_times": {"this_property": ["The learned potential PET-OMat, relaxations of a supercell with an antisite pair (72 atoms, 1 defect position): 28 s on 16 vCPUs (AMD EPYC).", "r²SCAN relaxation in a fixed cell, 2 runs (72 atoms, 3×3×3 k-mesh, 4 steps): 64 s to 1.7 min each on 16 vCPUs (AMD EPYC).", "r²SCAN single point, 4 runs: from 23 s (8 atoms, 1,944 k-points) to 4.7 min (72 atoms, 6×6×6 k-mesh) on 16 vCPUs (AMD EPYC), summing to 8.3 min.", "r²SCAN single point (8 atoms, 243 k-points): 12 s on 4 vCPUs (AMD EPYC).", "Together these used 3.1 vCPU-hours.", "Its runs, timed or not, include those on the perfect crystal."]}}